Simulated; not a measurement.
{"formula": "Pb2ZrTiO6", "space_group": "R3m", "property": "point defect", "of": {"defect": "interstitial Cu"}, "method": {"name": "r²SCAN supercell at one k-point, searched from several starting structures in PBEsol, relaxed in VASP, given its energies by single points in our DFT code, corrected for its size, and set against HSE06's band edges, with VASP's changes of energy in a larger supercell of 130 atoms", "program": "VASP 6.6.1 for the supercells' structures, with our DFT code for their energies, our DFT code for the band edges and the permittivity, and pydefect 0.10.1 for the correction", "known_error": "Twenty-nine levels of Ti to Cu, nearly all in tetrahedral semiconductors, were 0.2 eV from measured ones on average, but both in gaps of over 3.5 eV were 0.8 too high; formation energies were 0.5 eV off for Schottky and Frenkel pairs, nearly all in halides, and a like calculation of neutral oxygen vacancies was 0.8 eV off; those tests had no larger supercell. All those tests but the oxygen vacancies' had VASP's energies for the supercells, and not our DFT code's. The cells weren't relaxed again in our DFT code, which would usually change the energies only slightly. A capture's relaxation and emission peak are more sensitive to that."}, "notes": ["Charges from +3 to −1 were calculated, in a supercell of 60 atoms whose images lie 10.0 Å apart. There, at one mean-value k-point, away from Γ, VASP relaxed 38 defect structures with PBEsol, and then, with r²SCAN, the best at each charge that the defect held. A relaxation stops, often at its first step in the second functional, once it is predicted to gain under 4 meV more in the first or 8 meV in the second, and that gain is counted. One that runs out of steps may have up to 50 meV left. The size correction (after Kumagai and Oba) uses a static permittivity of 30 to 171 by axis.", "Where Cu has a partly filled d or f shell, its levels are less sure, since r²SCAN misplaces such a shell.", "The remaining notes are on the crystal's structure and ground state.", "In a wide-gap oxide of Ti, V, Nb, Ta, Mo or W, the gap in r²SCAN is typically 0 to 15% below the measured edge of absorption, by our tests."], "caution": "Some of these results are doubtful; see the notes after them.", "values": {"host_band_gap_eV": 3.88, "stable_charges": [3, 2, 1, -1], "further_charges_may_be_stable": true, "transition_levels": [{"charges": "+3/+2", "above_valence_band_eV": 0.95, "below_conduction_band_eV": 2.93}, {"charges": "+2/+1", "above_valence_band_eV": 1.94, "below_conduction_band_eV": 1.94}, {"charges": "+1/-1", "above_valence_band_eV": 3.58, "below_conduction_band_eV": 0.31}], "formation_energy_with_fermi_level_at_valence_band_top_eV": {"+3": -3.14, "+2": -2.19, "+1": -0.24, "-1": 6.91}, "formation_energy_with_fermi_level_in_mid_gap_eV": 1.7, "growth_for_these_energies": {"favours_the_defect": "most", "chemical_potentials_from_elements_at_0_K_eV": {"Cu": 0.0}, "in_equilibrium_with": ["elemental Cu"]}, "unpaired_electrons": {"+3": 0, "+2": 1, "+1": 0, "-1": 0}, "capture_of_a_carrier": {"charge_before": 2, "captures": "electron", "zero_phonon_line_eV": 1.94, "relaxation_energy_eV": 1.05, "mean_phonon_energy_meV": null, "huang_rhys_factor": null, "classical_barrier_to_nonradiative_capture_eV": null, "emission_peak_if_radiative_eV": 0.89, "emission_width_at_300_K_eV": 0.64}}, "structure": {"cell": {"a": 5.735, "c": 14.245}, "sites": [["Pb", "3a", 0, 0, 0], ["Pb", "3a", 0, 0, 0.4975], ["Zr", "3a", 0, 0, 0.7296], ["Ti", "3a", 0, 0, 0.2297], ["O", "9b", 0.1667, 0.8333, 0.2936], ["O", "9b", 0.1768, 0.8232, 0.7987]], "relaxed_in": "r²SCAN", "starting_structure": "a calculated one from the Materials Project"}, "ground_state": {"method": "r²SCAN", "program": "our DFT code", "energy_above_hull_meV_per_atom": 31, "magnetic_order": "none"}, "notes_on_the_results": {"notes": ["Aligned by the mean electrostatic potential, HSE06's valence-band top lies 0.43 eV below r²SCAN's, and its conduction-band bottom 0.46 eV above r²SCAN's, whose gap is 2.99 eV with the supercell's settings. These values leave out spin–orbit coupling, which narrows the ground state's gap by 0.04 eV. Unless it is said below, a deep level stays put while those edges move, so its depth changes by that edge's shift.", "The formation energies and levels are from single points in our DFT code with r²SCAN, at the same k-point, on the structures that VASP relaxed: the perfect cell's and the defect's at charges of +3, +2, +1 and −1. The elements' energies are our DFT code's too, as the chemical potentials are. The structures, the spins, the orbitals that decide which states count, the changes in the larger supercell and the relaxation that follows a capture are VASP's. So are r²SCAN's own gap and band edges above, and the energy by which the perfect crystal traps a carrier, which therefore compares only roughly with the energies here.", "With r²SCAN, VASP also relaxed the states that are stable or nearly so in a larger supercell, of 130 atoms whose images lie 12.8 Å apart, and corrected them likewise. That changed their energies by +0.10 eV at +3, +0.15 eV at +2, +0.07 eV at +1 and +0.15 eV at −1. The results include those changes, while the structures, the relaxation that follows a capture and any other state's energy are the first cell's. Counting from the valence-band top, the first cell alone gave (+3/+2) at 0.91 eV; (+2/+1) at 2.02 eV; (+1/−1) unsettled at 3.53 eV. A still larger cell might move the formation energy by up to as much again, either way.", "The level (+1/−1) is where those two charges cross, but the charge 0 may be stable between them, since its electron might trap itself in so polar a crystal, and no distortion that would trap it was calculated. The charge of −1 may not be stable at all, since the state at a charge of 0 may lie lower.", "At a charge of +1, it has 3 O at 1.95 to 2.12 Å. At a charge of +2, with one unpaired electron and 53% of the atoms' spin on one Cu, it has 4 O at 1.96 Å, and one Pb atom has moved 0.8 Å away from it. At a charge of +3, it has 4 O at 1.85 Å, and one Pb atom has moved 0.8 Å away from it. At a charge of −1, it has 2 O at 1.92 to 1.95 Å, and one Pb atom has moved 0.9 Å away from it.", "At a charge of +2 the defect can capture an electron from the conduction-band bottom, which frees 1.94 eV. The atoms then move, and give 1.05 eV to phonons, so the emission peaks at 0.89 eV. Of that relaxation, 0.29 eV is the correction for the cell's size, mostly for the ions' polarisation beyond it. The motion and its forces are only those within the cell. By the forces that set off that motion, the phonons' mean energy is 55 meV, and so the Huang–Rhys factor is 19. That makes the band 0.56 eV wide at half its height in the cold, and 0.64 eV at 300 K. The two states' parabolas cross 0.19 eV up, which is the classical barrier to capture without light. Any error in HSE06's gap passes into these energies. The atoms' path between the two charges isn't known, so the phonons' energy, the Huang–Rhys factor and the barrier can't be trusted. This isn't the light of a transition within Cu's own d or f shells, which wasn't calculated. The electron is taken from its band's edge, though by this method it first traps itself in this crystal, by 0.39 eV, which would lower the zero-phonon line by as much. In our tests in GaN, this method's emission peaks were 0.15 to 0.9 eV too low.", "These further numbers aren't settled. With a calculated band mass of 2.4 free-electron masses, a hydrogen-like model would bind the electron at a charge of 0 by under 0.01 eV.", "With the Fermi level less than 1.09 eV above the valence-band top its energy is below zero, so it would form until it had pushed the Fermi level back.", "No charge more positive than +3 was calculated, though it may reach one, so a level may be missing, and the formation energy too high. Each charge's spin was chosen at a k-point that splits degenerate levels, and in PBEsol unless another came close there, so a higher one may be the true one. Only its likeliest places were calculated, so a lower one may have been missed. Only the nearest neighbours are listed, so longer bonds may be left out. In such a compound of Pb and Ti, HSE06's gap may be too wide as well as too narrow, and the levels' depths err with it. The edges' error also passes into the formation energies of charged states, and of those with a shallow or localised carrier.", "This defect has no settled list of stable charges in HSE06 or DD-RSH-CAM, so the functionals aren't compared on those, or on whether it has donor or acceptor levels. Of the levels that can be compared, (+3/+2) differs most: r²SCAN, HSE06 and DD-RSH-CAM put it 24%, 13% and 1% of the way up their gaps, and differ by 23% of the gap. Levels that aren't settled in HSE06 or DD-RSH-CAM are left out of this comparison, and the functionals may differ more on those. These results aren't independent: each hybrid starts from r²SCAN's structures and spins and tries no other charge, and r²SCAN takes HSE06's band edges. The programs differ too, since r²SCAN's energies are our DFT code's and a hybrid's are VASP's, which can account for part of any disagreement. In r²SCAN, the two programs put this defect's levels up to 0.09 eV apart, or 2.3% of the gap.", "The remaining notes are on the crystal's structure and ground state.", "Another structure of this formula, one from the Materials Project in space group P4mm, lies 10 meV per atom below the crystal."]}, "run_times": {"this_property": ["Our DFT code, r²SCAN single point, 6 runs: from 6 s (10 atoms, 4×4×4 k-mesh) to 2.1 min (61 atoms, 1 k-point, spin-polarised, charged cell) on 4 vCPUs, summing to 5.6 min.", "Our DFT code, HSE06 single point with band energies (10 atoms, 50 k-points, bands at 3 k-points): 34 s on 16 vCPUs (AMD EPYC).", "Our DFT code, r²SCAN single point with band energies (10 atoms, 5×5×5 k-mesh, bands at 4 k-points): 7 s on 4 vCPUs (AMD EPYC).", "Our DFT code, r²SCAN DFPT Γ-point phonons, permittivity and Born charges with their ground state (10 atoms, 4×4×4 k-mesh, further k-points of its own for the field's response): 17 s on 16 vCPUs (AMD EPYC).", "Our DFT code, r²SCAN DFPT Γ-point phonons with their ground state (10 atoms, 320 k-points): 36 s on 16 vCPUs (AMD EPYC).", "pydefect, finite-size charge corrections, 47 runs: 2 to 3 s each on 4 vCPUs, summing to 1.8 min.", "Its runs, timed or not, include those on the perfect crystal, and any on an element, but not those behind its hull of competing phases."]}}